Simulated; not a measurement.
{"material": "amorphous In₂O₃", "defect": "La in place of In", "method": "These results are calculated by density functional theory, in the hybrid HSE06 unless a key names another functional. The film is modelled by 6 periodic cells, with no surface, which were chosen from 8 for a low energy and a wide gap. First the learned potential PET-MAD-S 1.6 quenched them from the melt at about 60 K/ps, with springs to keep hot anions from pairing. r²SCAN then aged each by keeping whichever of over 100 local disturbances lowered it, and r²SCAN+rVV10 relaxed it to zero stress. Plain r²SCAN then relaxed its atoms once more. Each site is a random In atom of a cell. The film only relaxes about the defect, and isn't melted or annealed with it, so an impurity that was there during growth may be bonded otherwise. Our plane-wave PAW DFT code relaxed each charge at fixed volume and spin, first in r²SCAN (500 eV) from distorted starts and from the neighbouring charges' structures, and then in HSE06 (450 eV) from the best of those, at the k-point (¼, ¼, ¼), with Γ too for the band edges. Spin–orbit coupling and zero-point motion are left out. Charged cells have Kumagai and Oba's correction, and vertical levels that of Gake et al., both in our own code, with the film's dielectric constants from perturbation theory in r²SCAN, at Γ in one to three of its cells.", "known_error": "In our tests, mostly on vacancies, H and main-group guests in oxides and nitrides, a site's thermodynamic level in HSE06 moved by 0.05 eV in VASP at the same structures (root mean square), by 0.2 in a cell four times as large, and by 0.2 with 60% more starts, which moved a mean of six sites by 0.1. Most hardly moved, and a few by 1 eV or more. Those starts moved HSE06's vertical levels by 0.4 eV, and formation energies in both HSE06 and r²SCAN by 0.2, apart from two sites in Si₃N₄. Where we compared them, HSE06's gaps of such cells lay from about 1.5 eV under measured ones (SiO₂ and AlN) to about 1 over (Nb₂O₅), so whether a level near an edge is in a real film's gap isn't settled.", "check_against_measurements": "In HSE06, eleven vertical levels in amorphous oxides were 0.9 eV from measured absorption, photoemission and detrapping energies (root mean square), which misses our bar of 0.6, though an absorption also has the attraction that these leave out. The error in a change was 1.2 eV, against 2.1 for predicting none. HSE06's thermodynamic levels in two silicate glasses failed against redox potentials in melts: under 80% of pairs were in order, and changes were worse than predicting none. A melt compensates each charge and these cells don't, and the errors follow the defect's charge, by about 1 eV for each unit.", "definitions": "A level is the Fermi level at which two relaxed charges are equal in energy, whatever barrier lies between them. A vertical level keeps the atoms of its first charge, and has no attraction between electron and hole. Each method's edges are its own highest filled and lowest empty levels of the same cell with nothing added. They can be tail states, and they and the film's own traps can lie on the miscoordinated atoms that a fast quench leaves. U is the level at which a charge gains an electron less that at which it loses one. It is given only at sites where every carrier is on or beside the defect, and the spin on the La changes in both steps with no bond between anions made or broken, so its mean needn't be the difference of the mean levels. A carrier counts as spread if under about half of it lies in a sphere of 15 atoms' volume. So small a cell can't hold a shallow, hydrogen-like state. A state with no unpaired electron is spin-restricted. Each method has its own state of each charge, which is the lowest that it found, except that one with a spread carrier has to be 0.7 eV lower to count, and one with a carrier trapped elsewhere 0.5 eV. Charges that weren't tried can be lower, as the film itself can trap further carriers. A bond is any contact within 0.45 Å of the covalent radii's sum that no third atom bridges at over 80°. Formation energies have the Fermi level at the method's own valence edge, and exchange atoms with double hcp La and tetragonal In. They leave out what the glass itself gained, where undoing the defect shows a gain. If the La held all the change, its formal valence would be the charge plus 3. An atom's spin or share is that in its Voronoi cell.", "charges_tried": ["+1", "0", "−1"], "site": "5 of 6", "place_angstrom": [2.15, 0.8, 6.39], "bonds_of_the_In_that_was_there_in_r2scan": "O at 2.10, O at 2.11, O at 2.15, O at 2.23, O at 2.35, O at 2.36 Å", "the_host_cells_atoms_by_number_of_bonds_in_r2scan": {"In": {"4": 1, "5": 16, "6": 25}, "O": {"3": 18, "4": 45}}, "structure_before_relaxing_made_from_the_r2scan_host": {"lattice_angstrom": [[11.082, 0.088, -0.515], [0.084, 11.219, 0.023], [-0.516, 0.017, 11.372]], "positions_angstrom": {"In1": [3.21, 7.1, 1.6], "In2": [7.76, 7.06, 2.15], "In3": [7.23, 2.77, 7.62], "In4": [1.59, 1.68, 11.07], "In5": [4.67, 5.06, 7.81], "In6": [4.17, 2.0, 8.85], "In7": [0.44, 5.51, 0.31], "In8": [4.69, 6.57, 4.82], "In9": [-0.03, 9.4, 11.03], "In10": [6.62, 4.74, 10.38], "In11": [10.27, 2.87, 4.94], "In12": [2.03, 4.19, 6.14], "In13": [7.79, 0.8, 4.27], "In14": [5.88, 9.59, 2.87], "In15": [7.46, 8.31, 5.59], "In16": [10.37, 0.81, 7.76], "In17": [8.93, 3.39, 1.87], "In18": [9.41, 5.43, 7.63], "In19": [0.04, 0.72, 2.55], "In20": [10.26, 8.63, 7.57], "In21": [7.61, 4.67, 4.9], "In22": [3.17, 10.27, 1.17], "In23": [5.38, -0.2, 6.3], "In24": [1.41, 6.4, 8.99], "In25": [2.42, 9.97, 8.76], "In26": [5.77, 4.24, 2.2], "In27": [1.27, 4.18, 2.99], "In28": [5.88, 1.47, 0.74], "In29": [9.35, 2.78, 10.25], "In30": [10.54, 6.9, 4.77], "In31": [8.58, 10.85, 1.21], "In32": [5.67, 8.15, 8.27], "In33": [0.11, 8.11, 2.44], "In34": [7.49, 10.87, 8.99], "In35": [2.67, 9.39, 4.57], "In36": [10.71, 10.42, 4.84], "In37": [3.27, 1.39, 3.31], "In38": [5.89, 9.52, -0.27], "In39": [2.9, 4.56, 11.06], "In40": [8.24, 7.45, 10.25], "In41": [4.92, 3.01, 5.35], "O42": [6.7, 10.21, 4.72], "O43": [1.82, 8.74, 1.4], "O44": [0.97, 8.45, 9.26], "O45": [10.6, 10.17, 0.95], "O46": [9.93, 4.34, 0.31], "O47": [9.5, 8.92, 5.66], "O48": [8.37, 2.82, 3.85], "O49": [9.68, 10.19, 8.94], "O50": [6.86, 9.66, 7.29], "O51": [3.96, 1.11, 5.29], "O52": [8.23, 4.2, 9.09], "O53": [4.55, 5.49, 1.16], "O54": [7.71, 6.32, 0.2], "O55": [0.66, 10.52, 7.33], "O56": [10.6, 7.63, -0.2], "O57": [1.55, 10.74, 10.7], "O58": [6.84, 0.37, 2.34], "O59": [4.86, 2.38, 2.39], "O60": [2.57, 0.8, 8.45], "O61": [7.72, 5.04, 2.74], "O62": [6.73, 0.17, 10.93], "O63": [2.75, 3.33, 4.2], "O64": [5.63, 3.45, 9.09], "O65": [1.21, 6.13, 2.27], "O66": [6.93, 8.95, 9.85], "O67": [3.42, 7.65, 3.67], "O68": [1.97, 0.9, 1.71], "O69": [6.42, 7.64, 3.71], "O70": [8.74, 7.32, 8.28], "O71": [9.57, 11.17, 3.2], "O72": [7.42, 9.04, 1.39], "O73": [0.33, 4.84, 4.98], "O74": [9.01, 3.77, 6.41], "O75": [10.92, 2.77, 2.84], "O76": [11.05, 2.01, 9.34], "O77": [1.33, 0.1, 4.44], "O78": [5.76, 7.34, 6.39], "O79": [4.69, 11.21, 0.14], "O80": [4.67, 8.66, 1.22], "O81": [0.08, 6.66, 7.31], "O82": [2.88, 4.98, 8.99], "O83": [5.43, 4.7, 4.19], "O84": [6.99, 3.3, 0.66], "O85": [9.53, 1.6, 0.71], "O86": [5.79, 12.0, 8.19], "O87": [5.74, 6.25, 9.14], "O88": [3.49, 2.55, 10.79], "O89": [9.59, 0.9, 5.74], "O90": [1.75, 3.68, 0.8], "O91": [9.65, 7.33, 2.91], "O92": [4.15, 9.03, 9.37], "O93": [0.89, 2.47, 6.62], "O94": [6.27, 4.3, 6.54], "O95": [0.7, 8.58, 4.52], "O96": [3.92, 10.51, 3.19], "O97": [3.43, 9.99, 6.46], "O98": [1.84, 6.4, 11.13], "O99": [6.57, 1.68, 5.75], "O100": [8.49, 1.46, 8.64], "O101": [3.35, 5.79, 6.27], "O102": [3.7, 3.16, 7.07], "O103": [-0.19, 5.17, 9.62], "O104": [8.58, 6.38, 5.56], "La105": [2.15, 0.8, 6.39]}}, "gap_in_hse06_ev": 2.21, "gap_in_r2scan_ev": 1.24, "levels": [{"charges": "+1/0", "above_valence_edge_in_hse06_ev": 0.45, "below_conduction_edge_in_hse06_ev": 1.76, "above_valence_edge_in_r2scan_ev": -0.23, "notes_on_hse06": ["Here the spin changes on the atoms beside the La, and hardly on the La itself."]}, {"charges": "0/−1", "above_valence_edge_in_hse06_ev": null, "below_conduction_edge_in_hse06_ev": null, "notes_on_hse06": ["Here there is no value, as a carrier is spread over the cell at charge −1."]}], "vertical_levels": [{"from_charge": "+1", "to_charge": "0", "above_valence_edge_in_hse06_ev": 1.89, "below_conduction_edge_in_hse06_ev": 0.32}], "states_in_hse06": [{"charge": "+1", "unpaired_electrons": 1, "carriers": "on or beside the defect", "lowest_of_the_charges_tried_at_fermi_levels": "below 0.45 eV", "formation_energy_in_r2scan_ev": -4.11, "correction_included_in_hse06_ev": 0.24, "bonds_of_the_added_La": "O at 2.27, O at 2.28, O at 2.38, O at 2.49, O at 2.59, O at 2.60, O at 2.79, O at 3.03 Å", "atoms_with_most_spin": [{"atom": "O97", "spin": 0.85, "from_the_added_atom_angstrom": 2.8, "bonds": "In at 2.19, In at 2.30, La at 2.79 Å"}, {"atom": "O51", "spin": 0.13, "from_the_added_atom_angstrom": 2.4, "bonds": "In at 2.13, In at 2.16, In at 2.16, La at 2.38 Å"}], "other_minima": [{"uncorrected_energy_over_this_in_hse06_ev": -0.44, "unpaired_electrons": 1, "carriers": "some trapped elsewhere in the film"}, {"uncorrected_energy_over_this_in_hse06_ev": 0.47, "unpaired_electrons": 1}], "unpaired_electrons_tried_in_either_method": [1], "starts": {"HSE06": 4, "r²SCAN": 15}, "largest_force_ev_per_angstrom": 0.017, "relaxed_positions_of_atoms_that_moved_over_0.15_angstrom": {"In12": [1.98, 4.43, 6.16], "In23": [5.6, -0.13, 6.25], "In25": [2.33, 9.99, 8.95], "In35": [2.6, 9.37, 4.3], "O51": [4.09, 1.01, 5.2], "O63": [2.68, 3.19, 4.29], "O77": [1.28, 0.0, 4.31], "O89": [9.84, 0.97, 5.76], "O93": [0.75, 2.93, 6.81], "O97": [3.66, 10.03, 6.1], "La105": [2.04, 1.11, 6.4]}}, {"charge": "0", "unpaired_electrons": 0, "lowest_of_the_charges_tried_at_fermi_levels": "above 0.45 eV", "formation_energy_in_r2scan_ev": -4.35, "bonds_of_the_added_La": "O at 2.29, O at 2.36, O at 2.38, O at 2.48, O at 2.58, O at 2.60, O at 2.63, O at 3.07 Å", "unpaired_electrons_tried_in_either_method": [0], "starts": {"HSE06": 1, "r²SCAN": 8}, "largest_force_ev_per_angstrom": 0.03, "relaxed_positions_of_atoms_that_moved_over_0.15_angstrom": {"In4": [1.72, 1.51, 10.87], "In12": [1.99, 4.39, 6.06], "O51": [4.16, 1.11, 5.1], "O60": [2.51, 0.86, 8.72], "O73": [0.31, 4.94, 4.86], "O86": [5.64, 11.81, 8.23], "O89": [9.73, 0.97, 5.75], "O93": [0.77, 2.89, 6.75], "La105": [2.16, 1.1, 6.39]}}, {"charge": "−1", "unpaired_electrons": 1, "carriers": "some spread over the cell", "bonds_of_the_added_La": "O at 2.29, O at 2.36, O at 2.38, O at 2.47, O at 2.57, O at 2.60, O at 2.63, O at 3.06 Å", "atoms_with_most_spin": [{"atom": "In16", "spin": 0.02, "from_the_added_atom_angstrom": 3.6, "bonds": "O at 2.10, O at 2.14, O at 2.16, O at 2.17, O at 2.23 Å"}], "unpaired_electrons_tried_in_either_method": [1], "starts": {"HSE06": 2, "r²SCAN": 8}, "largest_force_ev_per_angstrom": 0.029, "relaxed_positions_of_atoms_that_moved_over_0.15_angstrom": {"In4": [1.72, 1.51, 10.86], "In12": [1.98, 4.4, 6.07], "O51": [4.16, 1.1, 5.11], "O60": [2.51, 0.86, 8.71], "O63": [2.64, 3.23, 4.25], "O73": [0.31, 4.94, 4.86], "O86": [5.64, 11.8, 8.24], "O93": [0.76, 2.89, 6.75], "La105": [2.15, 1.1, 6.39]}}]}